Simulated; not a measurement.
{"formula": "CoRu7", "space_group": "P-6m2", "property": "dilute substitutional solute", "of": {"solute": "Se"}, "method": {"name": "r²SCAN supercell, relaxed in a fixed cell and corrected for its strain", "program": "dft", "known_error": "In pure non-magnetic metals, plain r²SCAN missed 22 measured heats of solution by 0.13 eV on average and up to 0.5, 32 changes of volume by 0.6 Å³ and up to 3.8, with transition metals' the worst, and 18 bindings with a vacancy by 0.07 eV and up to 0.2, and all three heats at saturation were 0.3 to 0.7 eV too high; no compound was checked; no magnet was checked in this functional."}, "notes": ["One atom of Se took the place of one of Ru or Co in an antiferromagnetic supercell of 64 atoms that repeats every 10.0 Å, and the atoms were relaxed in the fixed cell. Each of six unlike sites was calculated.", "No site between the atoms was calculated. Each relaxation kept its starting symmetry, so a lower form with less would have been missed. Zero-point motion and the entropy of vibrations are left out.", "An element's sites are numbered in the order in which the structure lists them.", "The remaining notes are on the crystal's structure and ground state.", "r²SCAN puts the magnetic metals Cr, Fe and Co too low in energy beside many of their compounds, so one that has been made can seem unstable, most of all where that element is among its competing phases.", "r²SCAN can give a metal moments that are too large, or that the real one lacks, and can choose the wrong order."], "caution": "The crystal's structure or ground state is in some doubt; see the notes after the results.", "structure": {"cell": {"a": 5.368, "c": 4.224}, "sites": [["Co", "1a", 0, 0, 0], ["Ru", "1d", "1/3", "2/3", 0.5], ["Ru", "3j", 0.5001, 0.4999, 0], ["Ru", "3k", 0.838, 0.162, 0.5]], "relaxed_in": "r²SCAN", "starting_structure": "an ordered model of a disordered alloy, made by putting other elements into a structure from the Materials Project or the Crystallography Open Database and relaxing it with the learned potential PET-OMat"}, "values": {"replaces": "Ru", "site": ["Ru", "3k", 0.838, 0.162, 0.5], "heat_of_solution_from_its_element_eV": 1.46, "chemical_potential_of_the_replaced_atom_for_that_heat_from_its_element_eV": 0.0, "heat_of_solution_at_saturation_eV": 2.25, "change_of_volume_Å3_per_solute_atom": 2.7}, "ground_state": {"method": "r²SCAN", "program": "dft", "energy_above_hull_meV_per_atom": 77, "magnetic_order": "antiferromagnetic"}, "notes_on_the_results": {"notes": ["Its heat of solution on Ru3 is 1.46 eV, counted from trigonal Se (space group P3_121). That is for the growth of the host that favours the solute most, with a chemical potential, counted from the element at 0 K, of 0.00 eV for Ru, in equilibrium with elemental Co. It would be 1.49 eV on Ru3, 1.56 eV on Ru2, 1.58 eV on Ru2, 1.78 eV on Co and 1.83 eV on Ru1, in the growth that favours each. At saturation the heat on Ru3 is 2.25 eV, with chemical potentials, counted from the elements at 0 K, of −0.79 eV for Se and 0.00 eV for Ru, in equilibrium with elemental Co and solid RuSe₂ from the Materials Project. The higher that is, the less dissolves. The host lies 77 meV per atom above its competing phases, which set the chemical potentials. Its own atoms' are on average that much higher, and one element's may be several times that, which would shift the heats.", "Relaxing moves the nearest atoms: 2 Co by 0.07 Å outwards on average; 10 Ru by 0.03 Å outwards on average. By the cell's stress and the host's bulk modulus, each atom of Se would swell the crystal by 2.7 Å³, or 20% of a mean atom's volume. The Se itself has next to no moment. The cell has a net moment of 0.27 μB.", "The remaining notes are on the crystal's structure and ground state.", "A non-collinear magnetic order, of which none was calculated, is likely to be lower."]}, "run_times": {"this_property": ["Choice of a supercell: 3 s on 16 vCPUs (AMD EPYC).", "r²SCAN single point, 7 runs (spin-polarised): from 58 s (16 atoms, 768 k-points) to 8.7 min (64 atoms, 192 k-points) on 16 vCPUs (AMD EPYC), summing to 36 min.", "r²SCAN single point, 2 runs (64 atoms, 192 k-points, spin-polarised): 6.2 to 6.3 min each on 32 vCPUs (AMD EPYC).", "r²SCAN relaxation in a fixed cell, 12 runs (64 atoms, 3×3×3 k-mesh, spin-polarised): from 2.5 min (4 steps) to 4.6 min (5 steps) on 16 vCPUs (AMD EPYC), summing to 38 min.", "Together these used 26 vCPU-hours.", "Its runs, timed or not, include those on the perfect crystal, but not any shared ones behind its elements' energies and its competing phases."]}}